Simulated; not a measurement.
{"formula": "Sr2ZnIrO6", "space_group": "I4/m", "property": "a calculation that gave no result", "of": {"calculation": "magnetocrystalline anisotropy", "settings": {"functional": "r2SCAN", "self-consistent": false}}, "method": {"name": "magnetocrystalline anisotropy, for the crystal as relaxed in r²SCAN", "program": "dft"}, "notes": ["The remaining notes are on the crystal's structure and ground state.", "The magnetic orders were compared without spin–orbit coupling, which is strong on Ir, and can change which is lowest.", "r²SCAN can choose the wrong magnetic order, or give one to a crystal that really has none."], "caution": "The crystal's structure or ground state is in some doubt; see the notes after the results.", "structure": {"cell": {"a": 5.543, "c": 8.038}, "sites": [["Sr", "4d", 0, 0.5, 0.25], ["Zn", "2a", 0, 0, 0], ["Ir", "2b", 0, 0, 0.5], ["O", "4e", 0, 0, 0.2597], ["O", "8h", 0.2147, 0.3015, 0]], "relaxed_in": "r²SCAN", "starting_structure": "a calculated one from the Open Quantum Materials Database"}, "ground_state": {"method": "r²SCAN", "program": "dft", "energy_above_hull_meV_per_atom": 0, "magnetic_order": "antiferromagnetic"}, "notes_on_the_results": {"notes": ["The anisotropy is not settled, since spin–orbit coupling cants the spins or mixes the levels too strongly for second variation to hold. Second variation gives K = 0.095 MJ/m³, which isn't given as a value. Spin–orbit coupling is added to the collinear state by second variation. In r²SCAN the spin moments within atomic spheres are Ir ±1.14, O1 ±0.16, O2 ±0.18 μB. Without spin–orbit coupling, and on a rough k-mesh, the gap is about 0.6 eV. The finest k-mesh has 512 points, with 139 empty bands and a smearing of 0.05 eV.", "The remaining notes are on the crystal's structure and ground state.", "Without a U, the gap in r²SCAN of a compound with moments on an open d shell can be several times too narrow."]}, "run_times": {"this_calculation": ["r²SCAN single point with force-theorem magnetic anisotropy, 2 runs (20 atoms, 64 k-points, spin-polarised): 33 s and 67 s (512-point k-mesh for the non-self-consistent bands) on 16 vCPUs (AMD EPYC).", "pymatgen, Ewald sums of magnetic dipoles: 1 s on 4 vCPUs (AMD EPYC).", "Together these used 27 vCPU-minutes."]}}